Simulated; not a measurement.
{"formula": "SrCu2GeSe4", "space_group": "I222", "property": "electronic permittivity and Born charges", "method": {"name": "HSE06 perturbation theory, with the ions held, on the structure from r²SCAN", "program": "dft", "known_error": "In our tests of HSE06 on 19 crystals without moments, the electronic permittivity was typically 2% from the measured one, and at worst 35% too low."}, "notes": ["The indices and the reflectance, at normal incidence, hold well below the gap and above the vibrations, and the polarisability is by Clausius and Mossotti's relation. A single permittivity is a mean over directions, and the single index and the reflectance follow from the mean electronic permittivity. The principal indices are listed lowest first, and the birefringence is their spread.", "Tensors have x along a and y in the plane of a and b, and a Born tensor is that of the atom at its site's listed position, with a row for each direction of the field.", "The remaining notes are on the crystal's structure and ground state.", "r²SCAN puts Cu's and Ag's filled d levels too high, so such a compound's gap is typically 0.6 to 1.1 eV too narrow, and can close."], "caution": "Some of these results are doubtful; see the notes after them.", "structure": {"cell": {"a": 6.567, "b": 7.32, "c": 8.049}, "sites": [["Sr", "2a", 0, 0, 0], ["Cu", "4j", 0, 0.5, 0.1637], ["Ge", "2c", 0, 0, 0.5], ["Se", "8k", 0.2125, 0.1836, 0.6707]], "relaxed_in": "r²SCAN", "starting_structure": "a calculated one from the Alexandria database"}, "values": {"electronic_permittivity": 6.7, "refractive_index": 2.59, "principal_refractive_indices": [2.492, 2.537, 2.73], "birefringence": 0.238, "reflectance_below_the_gap": 0.196, "electronic_polarisability_Å3_per_formula_unit": 30.3, "electronic_permittivity_tensor": [[7.45, 0, 0], [0, 6.44, 0], [0, 0, 6.21]], "born_charges_e": [{"site": "Sr", "mean": 2.72, "tensor": [[2.23, 0, 0], [0, 2.9, 0], [0, 0, 3.02]]}, {"site": "Cu", "mean": 0.91, "tensor": [[0.95, 0.19, 0], [0.25, 1.12, 0], [0, 0, 0.66]]}, {"site": "Ge", "mean": 2.61, "tensor": [[2.95, 0, 0], [0, 2.14, 0], [0, 0, 2.72]]}, {"site": "Se", "mean": -1.79, "tensor": [[-1.77, -0.51, 0.03], [-0.22, -1.82, -0.17], [0.26, -0.2, -1.77]]}]}, "ground_state": {"method": "r²SCAN", "program": "dft", "energy_above_hull_meV_per_atom": 58, "magnetic_order": "none"}, "notes_on_the_results": {"notes": ["Those differ slightly, which adds to the error of any difference between the runs, and can by itself fail a check.", "The field's first k-mesh was too coarse, so HSE06's response is from a finer one.", "Where the gap without exact exchange is narrow or closed, as it is here, HSE06's electronic permittivity can be far off.", "The structure's stability wasn't tested in HSE06. In r²SCAN a vibration at Γ is imaginary, at 37i cm⁻¹.", "The remaining notes are on the crystal's structure and ground state.", "Another structure of this formula, one from the Materials Project in space group Ama2, lies 47 meV per atom below the crystal."]}, "run_times": {"this_property": ["HSE06 single point (8 atoms, 45 k-points): 26 s on 16 vCPUs (Intel Xeon).", "HSE06 DFPT permittivity and Born charges with their ground state (8 atoms, 45 k-points): 10 min on 16 vCPUs (AMD EPYC).", "HSE06 DFPT permittivity and Born charges with their ground state (8 atoms, 192 k-points, further k-points of its own for the field's response): 3.1 min on 32 vCPUs (AMD EPYC).", "Together these used 4.4 vCPU-hours."]}}